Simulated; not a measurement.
{"formula": "TlZr2TaO8", "space_group": "Cmmm", "property": "Bader charges", "method": {"name": "r²SCAN, with Bader's analysis of the density", "program": "our DFT code", "known_error": "In our tests on over 100 crystals, our DFT code's and VASP's mean charges of an element differed by 0.01 e in the median, and by about 0.3 e at most, in perchlorates, where our DFT code's match a calculation with all the electrons."}, "notes": ["Sites are numbered by element in the order of the structure's list, and are given only where an element's atoms differ by 0.05 e or more.", "A Bader charge is not an oxidation state: in a salt it's usually smaller, and in an alloy it also counts how the atoms share the space.", "Our own script averages the atoms' charges, and gives any maximum of the density on a bond between two like atoms of a non-metal or metalloid to those atoms.", "The values leave out spin–orbit coupling.", "The remaining notes are on the crystal's structure and ground state.", "The gap in r²SCAN is typically 20 to 30% too narrow, by our tests."], "values": {"mean_charges_e": {"Tl": 1.72, "Zr": 2.72, "Ta": 3.07, "O": -1.28}, "charges_of_unlike_sites_e": {"O1": -1.25, "O2": -1.32, "O3": -1.27}, "mean_basin_volumes_Å3": {"Tl": 15.3, "Zr": 10.3, "Ta": 9.0, "O": 13.8}}, "structure": {"cell": {"a": 6.806, "b": 6.888, "c": 6.612}, "sites": [["Tl", "2a", 0, 0, 0], ["Zr", "4l", 0, 0.5, 0.2528], ["Ta", "2d", 0, 0, 0.5], ["O", "4g", 0.3142, 0, 0], ["O", "4h", 0.2965, 0, 0.5], ["O", "8n", 0, 0.1981, 0.2823]], "relaxed_in": "r²SCAN", "starting_structure": "a calculated one from the Alexandria database"}, "ground_state": {"method": "r²SCAN", "program": "our DFT code", "energy_above_hull_meV_per_atom": 59, "magnetic_order": "none"}, "run_times": {"this_property": ["Our DFT code, r²SCAN single point with Bader charges (12 atoms, 256 k-points): 15 s on 4 vCPUs (Intel Xeon)."]}}